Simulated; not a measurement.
{"formula": "C26H20FeN10O4S2", "space_group": "P-1", "property": "Bader charges", "method": {"name": "r²SCAN+rVV10, with Bader's analysis of the density", "program": "our DFT code", "known_error": "In our tests on over 100 crystals, our DFT code's and VASP's mean charges of an element differed by 0.01 e in the median, and by about 0.3 e at most, in perchlorates, where our DFT code's match a calculation with all the electrons."}, "notes": ["Sites are numbered by element in the order of the structure's list, and are given only where an element's atoms differ by 0.05 e or more.", "A Bader charge is not an oxidation state: in a salt it's usually smaller, and in an alloy it also counts how the atoms share the space.", "Our own script averages the atoms' charges, and gives any maximum of the density on a bond between two like atoms of a non-metal or metalloid to those atoms.", "The remaining notes are on the crystal's structure and ground state.", "Without a U, the gap in r²SCAN+rVV10 of a compound with moments on an open d shell can be several times too narrow.", "r²SCAN+rVV10 can choose the wrong magnetic order, or give one to a crystal that really has none."], "caution": "Some of these results are doubtful; see the notes after them.", "values": {"mean_charges_e": null}, "structure": {"cell": {"a": 8.126, "b": 8.455, "c": 10.272, "alpha": 85.52, "beta": 76.73, "gamma": 78.51}, "sites": [["Fe", "1a", 0, 0, 0], ["C", "2i", 0.0581, 0.3752, 0.3165], ["C", "2i", 0.0647, 0.4501, 0.1894], ["C", "2i", 0.0745, 0.7158, 0.6238], ["C", "2i", 0.1428, 0.951, 0.2582], ["C", "2i", 0.1853, 0.3875, 0.3841], ["C", "2i", 0.2108, 0.861, 0.4749], ["C", "2i", 0.2234, 0.2153, 0.787], ["C", "2i", 0.2503, 0.9452, 0.3471], ["C", "2i", 0.3097, 0.5422, 0.1964], ["C", "2i", 0.3108, 0.0926, 0.1009], ["C", "2i", 0.3135, 0.4716, 0.3225], ["C", "2i", 0.3949, 0.0184, 0.3093], ["C", "2i", 0.4248, 0.0921, 0.1831], ["O", "2i", 0.0764, 0.781, 0.4989], ["O", "2i", 0.1873, 0.7821, 0.9399], ["N", "2i", 0.1412, 0.1275, 0.8552], ["N", "2i", 0.1706, 0.0239, 0.1371], ["N", "2i", 0.1873, 0.5321, 0.131], ["N", "2i", 0.1967, 0.7521, 0.6719], ["N", "2i", 0.2851, 0.8465, 0.5758], ["H", "2i", 0.0327, 0.5559, 0.8657], ["H", "2i", 0.0299, 0.8957, 0.2844], ["H", "2i", 0.1828, 0.6837, 0.9985], ["H", "2i", 0.2013, 0.7539, 0.8465], ["H", "2i", 0.1858, 0.3313, 0.4826], ["H", "2i", 0.3309, 0.1498, 0.0019], ["H", "2i", 0.4078, 0.61, 0.1457], ["H", "2i", 0.4159, 0.481, 0.3711], ["H", "2i", 0.4807, 0.0177, 0.3759], ["H", "2i", 0.4633, 0.852, 0.8526], ["S", "2i", 0.3361, 0.336, 0.6951]], "relaxed_in": "r²SCAN+rVV10", "starting_structure": "a measured one from the Crystallography Open Database"}, "ground_state": {"method": "r²SCAN+rVV10", "program": "our DFT code", "energy_above_hull_meV_per_atom": 267, "magnetic_order": "ferromagnetic", "kind_of_order_is_decided_in_this_method": false}, "notes_on_the_results": {"notes": ["A run for this analysis departs from the ground state's: a moment differs by 2.00 μB. So one of the two isn't converged, or they are in different states. For that reason its figures, which follow, don't count as the crystal's values.", "Bader charges, in e, as each element's mean: Fe +1.44, C +0.38, O −1.21, N −1.12, H +0.21 and S +0.19.", "Where an element's atoms differ, their charges by site are: C1 +0.03, C2 +0.61, C3 +1.15, C4 +0.55, C5 −0.03, C6 +1.13, C7 +0.49, C8 +0.02, C9 +0.53, C10 +0.51, C11 −0.01, C12 −0.01, C13 −0.01, O1 −1.15, O2 −1.27, N1 −1.45, N2 −1.32, N3 −1.31, N4 −0.78, N5 −0.74, H1 +0.09, H2 +0.12, H3 +0.63, H4 +0.63, H5 +0.12, H6 +0.10, H7 +0.09, H8 +0.09, H9 +0.14 and H10 +0.12.", "The atoms' regions have mean volumes, in Å³, of: Fe 9.9, C 9.7, O 15.8, N 15.7, H 5.4 and S 32.2. They leave out 3% of the cell, where the density is under 0.001 electrons per bohr³.", "The remaining notes are on the crystal's structure and ground state.", "Its volume ends 6% smaller than in the measured structure from which it began. The calculation leaves out thermal and zero-point expansion.", "The magnetic order is undecided, since the lowest states are too close to rank with confidence. The spins lie 8.1 Å or more apart and hardly couple, so they would be paramagnetic at all but the lowest temperatures."]}, "run_times": {"this_property": ["Our DFT code, r²SCAN+rVV10 single point with Bader charges (63 atoms, 80 k-points, spin-polarised): 3.5 min on 16 vCPUs (AMD EPYC)."]}}